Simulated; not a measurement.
{"formula": "CrVAsO6", "space_group": "P4_2nm", "property": "phonon spectrum", "method": {"name": "harmonic phonons by finite displacements in r²SCAN+U", "program": "The DFT code for the forces and phonopy 4.13 for the interpolation, with our own scripts for the force constants and sums", "known_error": "In our tests of r²SCAN on magnetic insulators, mostly with a U, the highest optical frequency at Γ, without any longitudinal shift, was typically 1% from the measured one and at worst 35% (17 crystals), and the entropy, which lacks the spins' part, up to 22% too low (4)."}, "notes": ["The force constants are from frozen waves at 6 distinct wavevectors, on a superlattice that is at least 8 Å across.", "The LO–TO splitting is from Born charges and ε∞ found by perturbation theory with PBEsol+U, on the crystal as relaxed in PBEsol+U, with a U of 2.8 eV on Cr and 2.4 eV on V, so the longitudinal modes and the highest frequency are less sure than the rest.", "On a superlattice under 10 Å across the displacements may be off by 5% or more, since it has few of the long waves on which they rest.", "The sums over the modes are given whether or not the crystal survives to each temperature, and leave out anharmonicity, thermal expansion and the spins' part.", "An instability between the calculated wavevectors could be missed, as could a weak one to a uniform strain.", "The Debye temperature is that of a Debye spectrum with the same mean frequency, and can lie far from the usual one, which rests on the sound waves.", "The dispersion's lines are in the reciprocal axes of the conventional cell, and run from Γ up to the wave that doubles the primitive cell. A point with * is interpolated, which is least sure for the lowest branches, and can make a real mode imaginary. At ζ = 0 the longitudinal modes have their shift for that direction. On a superlattice under 10 Å across, a low mode with * can be off by half or more, as one was in our test of HfVGe.", "The remaining notes are on the crystal's structure and ground state.", "In our tests on oxides, the gap in r²SCAN with a U missed measured ones by 0.5 eV on average, and was about as often too wide as too narrow.", "r²SCAN+U can choose the wrong magnetic order, or give one to a crystal that really has none."], "structure": {"cell": {"a": 4.441, "c": 8.74}, "sites": [["Cr", "2a", 0, 0, 0], ["V", "2a", 0, 0, 0.3309], ["As", "2a", 0, 0, 0.6642], ["O", "4c", 0.1883, 0.1883, 0.503], ["O", "4c", 0.1944, 0.1944, 0.8217], ["O", "4c", 0.2077, 0.2077, 0.1662]], "relaxed_in": "r²SCAN+U (U = 1 eV on Cr and 1 eV on V)", "starting_structure": "a calculated one from the Alexandria database"}, "values": {"has_imaginary_modes": false, "highest_frequency_cm-1": 810, "optical_frequencies_at_gamma_cm-1": [148, 148, 156, 207, 207, 225, 237, 277, 277, 311, 319, 319, 325, 332, 332, 344, 347, 347, 361, 361, 375, 388, 399, 399, 402, 447, 470, 478, 505, 505, 518, 518, 552, 552, 559, 559, 559, 564, 594, 611, 611, 620, 636, 654, 654, 687, 703, 759, 764, 782, 810], "frequencies_at_zone_boundary_cm-1": {"Z": [94, 94, 98, 98, 177, 177, 190, 190, 221, 221, 260, 260, 295, 295, 312, 312, 341, 341, 350, 350, 354, 354, 374, 374, 393, 393, 417, 417, 461, 461, 501, 501, 521, 521, 555, 555, 556, 556, 563, 563, 605, 605, 609, 609, 651, 651, 653, 653, 726, 726, 760, 760, 799, 799], "M": [129, 129, 173, 173, 177, 177, 202, 202, 254, 254, 268, 268, 305, 305, 317, 317, 341, 341, 357, 357, 361, 361, 366, 366, 390, 390, 404, 404, 435, 435, 497, 497, 498, 498, 524, 524, 545, 545, 566, 566, 580, 580, 587, 587, 626, 626, 654, 654, 726, 726, 782, 782, 794, 794], "A": [136, 136, 157, 157, 204, 204, 229, 234, 275, 275, 282, 284, 284, 284, 297, 311, 311, 317, 319, 319, 336, 342, 356, 366, 407, 407, 432, 433, 447, 447, 492, 502, 508, 508, 516, 516, 535, 541, 567, 570, 570, 587, 587, 599, 624, 624, 651, 651, 726, 727, 777, 786, 793, 795], "X": [158, 158, 190, 190, 211, 211, 219, 219, 231, 231, 244, 244, 285, 285, 299, 299, 317, 317, 345, 345, 363, 363, 384, 384, 398, 398, 414, 414, 441, 441, 497, 497, 502, 502, 544, 544, 564, 564, 566, 566, 590, 590, 640, 640, 644, 644, 677, 677, 713, 713, 757, 757, 805, 805], "R": [158, 158, 194, 194, 215, 215, 216, 216, 234, 234, 248, 248, 295, 295, 315, 315, 324, 324, 332, 332, 339, 339, 350, 350, 401, 401, 425, 425, 452, 452, 497, 497, 500, 500, 543, 543, 564, 564, 578, 578, 590, 590, 640, 640, 643, 643, 672, 672, 711, 711, 770, 770, 792, 792]}, "dispersion_cm-1": {"(ζ, 0, 0)": {"ζ = 0": [0, 0, 0, 148, 153, 156, 207, 207, 225, 237, 277, 311, 315, 319, 319, 325, 332, 336, 344, 347, 352, 361, 375, 388, 388, 399, 402, 447, 448, 470, 478, 505, 506, 518, 527, 552, 552, 559, 559, 564, 574, 594, 611, 620, 626, 636, 654, 687, 703, 759, 764, 770, 782, 810], "ζ = 1/4*": [93, 120, 144, 158, 172, 195, 196, 217, 217, 241, 270, 278, 285, 301, 308, 313, 330, 338, 351, 355, 361, 371, 373, 379, 381, 405, 415, 432, 443, 457, 481, 502, 504, 513, 531, 546, 552, 561, 569, 571, 583, 586, 627, 628, 637, 642, 649, 698, 705, 743, 746, 772, 791, 810], "ζ = 1/2": [158, 158, 190, 190, 211, 211, 219, 219, 231, 231, 244, 244, 285, 285, 299, 299, 317, 317, 345, 345, 363, 363, 384, 384, 398, 398, 414, 414, 441, 441, 497, 497, 502, 502, 544, 544, 564, 564, 566, 566, 590, 590, 640, 640, 644, 644, 677, 677, 713, 713, 757, 757, 805, 805]}, "(ζ, ζ, 0)": {"ζ = 0": [0, 0, 0, 148, 153, 156, 207, 207, 225, 237, 277, 311, 315, 319, 319, 325, 332, 336, 344, 347, 352, 361, 375, 388, 388, 399, 402, 447, 448, 470, 478, 505, 506, 518, 527, 552, 552, 559, 559, 564, 574, 594, 611, 620, 626, 636, 654, 687, 703, 759, 764, 770, 782, 810], "ζ = 1/4*": [98, 124, 161, 179, 199, 204, 218, 221, 226, 244, 248, 254, 283, 303, 310, 326, 332, 333, 344, 347, 351, 356, 374, 382, 396, 407, 413, 423, 434, 452, 484, 497, 506, 515, 524, 536, 551, 560, 562, 574, 582, 589, 618, 622, 630, 645, 652, 683, 704, 735, 750, 787, 796, 807], "ζ = 1/2": [129, 129, 173, 173, 177, 177, 202, 202, 254, 254, 268, 268, 305, 305, 317, 317, 341, 341, 357, 357, 361, 361, 366, 366, 390, 390, 404, 404, 435, 435, 497, 497, 498, 498, 524, 524, 545, 545, 566, 566, 580, 580, 587, 587, 626, 626, 654, 654, 726, 726, 782, 782, 794, 794]}, "(0, 0, ζ)": {"ζ = 0": [0, 0, 0, 148, 148, 156, 207, 207, 225, 237, 277, 277, 311, 319, 319, 325, 332, 332, 344, 347, 347, 361, 361, 381, 388, 399, 399, 402, 447, 470, 505, 505, 518, 518, 552, 552, 559, 559, 559, 564, 594, 611, 611, 615, 633, 654, 654, 687, 703, 714, 759, 765, 782, 810], "ζ = 1/4*": [50, 50, 92, 133, 133, 166, 213, 213, 220, 231, 269, 269, 277, 315, 315, 327, 340, 340, 343, 346, 346, 368, 368, 378, 386, 397, 397, 420, 452, 468, 503, 503, 519, 519, 554, 554, 558, 558, 560, 564, 597, 610, 610, 613, 637, 654, 654, 670, 718, 720, 759, 762, 788, 807], "ζ = 1/2": [94, 94, 98, 98, 177, 177, 190, 190, 221, 221, 260, 260, 295, 295, 312, 312, 341, 341, 350, 350, 354, 354, 374, 374, 393, 393, 417, 417, 461, 461, 501, 501, 521, 521, 555, 555, 556, 556, 563, 563, 605, 605, 609, 609, 651, 651, 653, 653, 726, 726, 760, 760, 799, 799]}}, "density_of_states": {"bin_width_cm-1": 50, "percent_of_modes": [0, 1, 3, 6, 10, 6, 12, 9, 8, 4, 8, 11, 7, 3, 4, 6, 1]}, "mean_frequency_cm-1": 442, "mean_frequency_by_element_cm-1": {"Cr": 327, "V": 320, "As": 297, "O": 505}, "debye_temperature_of_the_mean_frequency_K": 848, "widest_gap_cm-1": 8, "branch_groups": [{"branches": 30, "range_cm-1": [0, 470], "kinetic_energy_percent": {"O": 47, "As": 18, "Cr": 18, "V": 18}}, {"branches": 24, "range_cm-1": [478, 810], "kinetic_energy_percent": {"O": 91}}], "zero_point_energy_meV_per_atom": 82.2, "vibrational_free_energy_meV_per_atom": {"50 K": 82, "100 K": 82, "200 K": 77, "298 K": 66, "600 K": 1, "1000 K": -139}, "vibrational_entropy_J_per_K_mol_atoms": {"50 K": 0.3, "100 K": 1.8, "200 K": 7.4, "298 K": 13.3, "600 K": 27.4, "1000 K": 39.4}, "isochoric_heat_capacity_J_per_K_mol_atoms": {"50 K": 0.8, "100 K": 4.4, "200 K": 12.3, "298 K": 17.1, "600 K": 22.5, "1000 K": 24.0}, "isochoric_specific_heat_at_298_K_J_per_g_K": 0.563, "mean_on_site_force_constant_N_per_m": {"Cr": 381, "V": 370, "As": 479, "O": 269}, "rms_displacement_along_one_axis_at_298_K_Å": {"Cr": 0.05, "V": 0.054, "As": 0.049, "O": 0.064}, "rms_displacement_along_one_axis_at_0_K_Å": {"Cr": 0.034, "V": 0.036, "As": 0.031, "O": 0.05}, "rms_displacement_by_axis_at_298_K_Å": {"Cr": {"c": 0.048, "perpendicular to c": 0.051}, "V": {"c": 0.049, "perpendicular to c": 0.056}, "As": {"c": 0.047, "perpendicular to c": 0.05}, "O": {"c": 0.058, "perpendicular to c": 0.066}}}, "ground_state": {"method": "r²SCAN+U", "program": "dft", "energy_above_hull_meV_per_atom": 0, "magnetic_order": "antiferromagnetic"}, "notes_on_the_results": {"notes": ["The optical frequencies at Γ are without the shift of the longitudinal modes, which takes none above the highest.", "The zone's boundary is listed only where a wave doubles the cell. The softest mode there has 31% of its kinetic energy on O, 31% on As, 20% on V and 18% on Cr, and moves the atoms mostly perpendicular to c.", "The forces are those of its calculated antiferromagnetic order at 0 K."]}, "run_times": {"this_property": ["r²SCAN+U single point (18 atoms, 128 k-points, spin-polarised): 43 s on 4 vCPUs (AMD EPYC).", "r²SCAN+U single point, 73 runs (spin-polarised): from 17 s (18 atoms, 128 k-points) to 71 s (36 atoms, 64 k-points) on 16 vCPUs (AMD EPYC), summing to 57 min.", "PBEsol+U single point, 5 runs (18 atoms, spin-polarised): from 9 s (36 k-points, light settings) to 40 s (216 k-points) on 4 vCPUs (AMD EPYC), summing to 88 s.", "PBEsol+U search for the lowest filling of the orbitals, 2 runs (18 atoms, 18 k-points, spin-polarised, light settings): 13 to 25 s each on 4 vCPUs (AMD EPYC).", "PBEsol+U relaxation (18 atoms, 75 k-points, spin-polarised, 5 steps): 12 s on 16 vCPUs (AMD EPYC).", "PBEsol+U single point with band energies (18 atoms, 216 k-points, bands at 86 k-points, spin-polarised): 26 s on 16 vCPUs (AMD EPYC).", "PBEsol+U single point with band energies (18 atoms, 216 k-points, bands at 12 k-points, spin-polarised): 35 s on 4 vCPUs (AMD EPYC).", "PBEsol+U DFPT permittivity and Born charges with their ground state (18 atoms, 128 k-points, further k-points of its own for the field's response, spin-polarised): 42 s on 16 vCPUs (AMD EPYC).", "phonopy, phonon spectrum and thermal properties from given force constants (18 atoms): 5 s on 4 vCPUs (Intel Xeon).", "phonopy, phonon density of states from given force constants (18 atoms): 2 s on 4 vCPUs (Intel Xeon).", "phonopy, phonon dispersion from given force constants (18 atoms): 1 s on 4 vCPUs (Intel Xeon).", "Together these used 16 vCPU-hours."]}}